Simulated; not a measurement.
{"formula": "Ba4CuGa4", "space_group": "P4_2/nmc", "property": "magnetic ground state among collinear orders", "method": {"name": "r²SCAN", "program": "dft", "known_error": "On metals with no moment on V to Ni or in an f shell in our tests, it told rightly whether a magnet has a net moment or is an antiferromagnet in 4 of 7, gave moments to 7 of 18 that have no magnetic order, and made weak magnets' moments several times too large. Its competing phases and elements may have used any of our builds. Put on one zero, their energies agreed within 0.13 meV per atom in nine of ten, but about one magnetic run in fifty ended in another state."}, "notes": ["The moments are spins alone, and a site's is that within a sphere whose radius is about 0.4 of its atom's shortest bond.", "The polarisation is averaged over about 0.1 eV."], "caution": "Some of these results are doubtful; see the notes after them.", "structure": {"origin_choice": 2, "cell": {"a": 9.515, "c": 6.37}, "sites": [["Ba", "8g", 0.25, 0.0465, 0.0859], ["Cu", "2a", 0.75, 0.25, 0.75], ["Ga", "8g", 0.25, 0.6019, 0.6051]], "relaxed_in": "r²SCAN", "starting_structure": "a calculated one from the Alexandria database"}, "values": {"magnetic_order": "ferromagnetic", "kind_of_order_is_decided_in_this_method": false, "net_moment_μB_per_formula_unit": 0.88, "magnetisation_T": 0.035, "site_moments_μB": {"Ba": 0.05}, "spin_polarisation_at_fermi_level_percent": 55, "list_of_orders": [{"order": "parallel spins", "energy_meV_per_magnetic_atom": 0}, {"order": "no moments", "energy_meV_per_magnetic_atom": 17.3}]}, "ground_state": {"method": "r²SCAN", "program": "dft", "energy_above_hull_meV_per_atom": 59}, "notes_on_the_results": {"notes": ["By their coarse meshes of k-points, the list's energies can be several meV off.", "The magnetic order is undecided, since a rougher run with opposed spins, which are slight within the atomic spheres, ended near or below parallel spins and wasn't followed up. The values are for the lowest of the other states. DFT often gives a metal weak moments that the real one lacks, so this one's may not be real.", "No state is clearly lower than this one, of those found from seven collinear starts. The list's distances and energies, per Ba, are from rougher runs with fewer k-points, on the structure relaxed from parallel spins. With the two compared states relaxed and with the full k-points, the best other state lies 15.1 meV per Ba higher. Most of the moment lies outside the spheres of the atoms that count as magnetic, so these energies aren't couplings between those atoms' spins. One rougher run, whose opposed spins are slight within the atomic spheres, ended 1.1 meV per Ba above parallel spins, and isn't counted among the other states. So parallel spins may lead by less or not at all.", "It isn't a half-metal: the minority spin has a gap of 0.21 eV, but the Fermi level lies 0.21 eV above it."]}}